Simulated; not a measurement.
{"formula": "NdFe12B6", "space_group": "R-3m", "property": "electric field gradients and quadrupole couplings", "method": {"name": "r²SCAN", "program": "our DFT code", "known_error": "In our tests on 74 crystals, none a known magnet or with a U, 83 quadrupole couplings lay typically 10% from the measured ones, but small ones can be far off, and in four salts with nearly degenerate d orbitals Fe's Mössbauer splittings were mostly 1.6 to 3 times too large."}, "notes": ["The gradients are for atoms at rest. Vzz is the tensor's principal value of largest size. A coupling is the size of eQVzz/h, for the isotope's tabulated quadrupole moment Q (Stone, IAEA, INDC(NDS)-0833, 2021). A site's number counts its element's sites in the structure's order.", "The gradients are those of the magnetic state, whose order, uneven filling of the orbitals or slight distortion can give a site a gradient or an asymmetry that the structure's symmetry forbids. Where it makes a site's atoms differ, the largest is given. An NQR line leaves out the hyperfine field of that order, which would split it.", "In our tests on five metals of lanthanides with 4f in the core, each relaxed in both codes, our DFT code's and VASP's gradients at atoms other than the lanthanide and Pt differed by up to a quarter, and small ones and their asymmetries by more.", "Any hyperfine field from the 4f moments of Nd is left out.", "The remaining notes are on the crystal's structure and ground state.", "Nd is calculated as trivalent, with its 4f electrons held in the core, so their moment and levels are left out. Its PAW file is pslibrary's, regenerated with an added f projector that was set by agreement with VASP.", "r²SCAN puts the magnetic metals Cr, Fe and Co too low in energy beside many of their compounds, so one that has been made can seem unstable, most of all where that element is among its competing phases.", "r²SCAN can give a metal moments that are too large, or that the real one lacks, and can choose the wrong order."], "caution": "Some of these results are doubtful; see the notes after them.", "values": {"sites": {"Nd": {"Vzz_1e21_V_per_m2": null}, "Fe1": {"Vzz_1e21_V_per_m2": 4.23, "asymmetry": 0.29}, "Fe2": {"Vzz_1e21_V_per_m2": 2.06, "asymmetry": 0.19}, "B": {"Vzz_1e21_V_per_m2": 0.89, "asymmetry": 0.49, "Vzz_axis": "at 69° to its shortest bond (to Fe)", "isotope": "11B", "quadrupole_coupling_size_MHz": 0.878, "highest_NQR_line_MHz": 0.456}}}, "structure": {"cell": {"a": 9.662, "c": 7.471}, "sites": [["Nd", "3a", 0, 0, 0], ["Fe", "18g", 0.3734, 0, 0.5], ["Fe", "18h", 0.0896, 0.9104, 0.3629], ["B", "18h", 0.153, 0.847, 0.6126]], "relaxed_in": "r²SCAN", "starting_structure": "a calculated one from the Materials Project"}, "ground_state": {"method": "r²SCAN", "program": "our DFT code", "energy_above_hull_meV_per_atom": 67, "magnetic_order_without_4f_moments": "ferromagnetic"}, "notes_on_the_results": {"notes": ["In 10²¹ V/m², Vzz comes out as −5.38 (asymmetry 0.00) at Nd. That isn't given as a value, since the 4f electrons are frozen as a round shell, which leaves out their own gradient.", "By Löwdin's projections, B's p orbital along the axis of Vzz holds 0.92 electrons, and the two across it 1.00 each on average. These counts move charge from anions to cations, so they compare only between sites with like neighbours, and to about 0.03 electron. In our tests an imbalance of under 0.2 electron followed the gradient poorly.", "At Fe1 and Fe2, a coarser mesh of k-points may change the gradient by up to a quarter, or by 0.04 × 10²¹ V/m² where it is small."]}, "run_times": {"this_property": ["Our DFT code, r²SCAN single point with electric field gradients, 2 runs (19 atoms, spin-polarised): 32 s (400 k-points) and 91 s (11×11×11 k-mesh) on 16 vCPUs (AMD EPYC).", "Our DFT code, r²SCAN single point (19 atoms, 400 k-points, spin-polarised): 45 s on 16 vCPUs (AMD EPYC).", "Together these used 45 vCPU-minutes."]}}